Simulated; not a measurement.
{"formula": "Sr2Al2SiO7", "space_group": "P2_1", "property": "band gap", "method": {"name": "HSE06, without phonons or spin–orbit coupling, but for the values that name the coupling", "program": "dft"}, "notes": ["Coordinates of k are in the reciprocal axes of the conventional cell."], "values": {"band_gap_eV": 5.98, "gap_type": "indirect", "valence_top_at": "zone-boundary point k = (0.5, 0, 0)", "conduction_bottom_at": "Γ", "least_direct_gap_eV": 6.18, "least_direct_gap_at": "Γ", "band_gap_with_spin_orbit_eV": 5.97}, "measured": ["Measured on Sr2Al2SiO7 (tetragonal, P-421m): optical gap 5.72 eV (powder, host absorption edge, undoped, diffuse reflectance)."], "structure": {"cell": {"a": 5.268, "b": 7.836, "c": 7.846, "beta": 89.62}, "sites": [["Sr", "2a", 0.0042, 0, 0.0976], ["Sr", "2a", 0.0164, 0.6779, 0.4224], ["Al", "2a", 0.4669, 0.4763, 0.6074], ["Al", "2a", 0.499, 0.3344, 0.2466], ["Si", "2a", 0.4571, 0.1924, 0.8915], ["O", "2a", 0.2077, 0.9774, 0.388], ["O", "2a", 0.2392, 0.6932, 0.1045], ["O", "2a", 0.3141, 0.6655, 0.6788], ["O", "2a", 0.3186, 0.42, 0.4139], ["O", "2a", 0.3196, 0.2529, 0.0718], ["O", "2a", 0.3274, 0.0066, 0.8467], ["O", "2a", 0.3386, 0.3222, 0.7499]], "relaxed_in": "r²SCAN", "starting_structure": "a calculated one from the Materials Project"}, "ground_state": {"method": "r²SCAN", "program": "dft", "energy_above_hull_meV_per_atom": 0, "band_gap_eV": 4.96, "magnetic_order": "none"}, "notes_on_the_results": {"notes": ["The gap with spin–orbit coupling is HSE06's, less the 0.01 eV that the coupling takes from the gap in r²SCAN on this structure."], "on_the_method": {"known_error": "In our tests on crystals other than halides to which it gave 4 to 6 eV, HSE06 missed 14 measured band gaps by 0.4 eV on average, nearly always too narrow, and 28 edges of absorption by as much, either way."}}, "run_times": {"this_property": ["HSE06 single point with band energies (24 atoms, 16 k-points, bands at 4 k-points): 32 s on 16 vCPUs (AMD EPYC).", "r²SCAN+SOC single point with band energies (24 atoms, 24 k-points, with a search for the band edges over many further k-points): 95 s on 16 vCPUs (AMD EPYC).", "Together these used 34 vCPU-minutes.", "Of these, the runs added for a study of the band edges with spin–orbit coupling (methods run: r²SCAN+SOC) used 25 vCPU-minutes.", "A calculation may also rest on runs that weren't added for it."]}}